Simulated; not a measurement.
{"formula": "Cu(PF6)F", "space_group": "Imma", "property": "electric field gradients and quadrupole couplings", "method": {"name": "r²SCAN+U (U = 3 eV on Cu)", "program": "dft", "known_error": "In our tests on 74 crystals, none a known magnet or with a U, 83 quadrupole couplings lay typically 10% from the measured ones, but small ones can be far off, and in four salts with nearly degenerate d orbitals Fe's Mössbauer splittings were mostly 1.6 to 3 times too large."}, "notes": ["The gradients are for atoms at rest. Vzz is the tensor's principal value of largest size. A coupling is the size of eQVzz/h, for the isotope's tabulated quadrupole moment Q (Stone, IAEA, INDC(NDS)-0833, 2021). A site's number counts its element's sites in the structure's order.", "The gradients are those of the magnetic state, whose order, uneven filling of the orbitals or slight distortion can give a site a gradient or an asymmetry that the structure's symmetry forbids. Where it makes a site's atoms differ, the largest is given. An NQR line leaves out the hyperfine field of that order, which would split it.", "The remaining notes are on the crystal's structure and ground state.", "In our tests on five chlorides and bromides, the gap in r²SCAN with a U was up to 1.5 eV too narrow. We have tested no fluoride, whose gap may be several eV too narrow.", "r²SCAN+U can choose the wrong magnetic order, or give one to a crystal that really has none."], "caution": "The crystal's structure or ground state is in some doubt; see the notes after the results.", "values": {"sites": {"Cu": {"Vzz_1e21_V_per_m2": 23.3, "asymmetry": 0.06, "Vzz_axis": "towards a neighbouring F", "isotope": "63Cu", "quadrupole_coupling_size_MHz": 124, "highest_NQR_line_MHz": 62.0}, "P": {"Vzz_1e21_V_per_m2": -3.94, "asymmetry": 0.08}, "F1": {"Vzz_1e21_V_per_m2": 14.9, "asymmetry": 0.42}, "F2": {"Vzz_1e21_V_per_m2": 20.0, "asymmetry": 0.0}, "F3": {"Vzz_1e21_V_per_m2": 19.7, "asymmetry": 0.15}}}, "structure": {"cell": {"a": 6.822, "b": 10.39, "c": 6.559}, "sites": [["Cu", "4c", 0.25, 0.25, 0.25], ["P", "4a", 0, 0, 0], ["F", "4e", 0, 0.25, 0.3568], ["F", "8h", 0, -0.0208, 0.2381], ["F", "16j", 0.1703, 0.1105, 1.0232]], "relaxed_in": "r²SCAN+U (U = 3 eV on Cu)", "starting_structure": "a calculated one from the Open Quantum Materials Database"}, "ground_state": {"method": "r²SCAN+U", "program": "dft", "energy_above_hull_meV_per_atom": 13, "magnetic_order": "antiferromagnetic"}, "notes_on_the_results": {"notes": ["Among the atoms of Cu, Vzz lies along 2 different directions.", "By Löwdin's projections, Cu's d orbitals hold 9.13 electrons, and dxy + dx²−y² − (dxz + dyz)/2 − dz² is +0.82, with z along the axis of Vzz. These counts move charge from anions to cations, so they compare only between sites with like neighbours, and to about 0.03 electron. A positive imbalance makes Vzz more positive, but uneven p orbitals, which aren't counted, often outweigh it.", "The remaining notes are on the crystal's structure and ground state.", "The crystal's relaxation moved far from the starting structure.", "The electrons with a U may settle in several states, and this is the lowest that a search found in this cell."]}, "run_times": {"this_property": ["r²SCAN+U single point with electric field gradients (18 atoms, 180 k-points, spin-polarised): 26 s on 16 vCPUs (AMD EPYC).", "r²SCAN+U single point (18 atoms, 180 k-points, spin-polarised): 33 s on 16 vCPUs (AMD EPYC).", "Together these used 16 vCPU-minutes."]}}